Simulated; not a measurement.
{"title": "A matched pair for the selective deposition of Ru: Ru(chd)(CO)₃, with AcOH as the inhibitor, on Ru(0001) and on SiOCH", "precursor": "Ru(chd)(CO)₃ [tricarbonyl(1,3-cyclohexadiene)ruthenium]", "inhibitor": "AcOH [acetic acid]", "co-reactant": "H₂ [hydrogen]", "series": ["Selective deposition: each precursor, after AcOH [acetic acid], on two surfaces. The first is bare Ru(0001), and the second is methylated amorphous SiO₂ (a model of SiOCH), with 2.8 Si–CH₃ and 1.4 OH per nm²", "Selective deposition: Ru(chd)(CO)₃ [tricarbonyl(1,3-cyclohexadiene)ruthenium], after each inhibitor, on two surfaces. The first is bare Ru(0001), and the second is methylated amorphous SiO₂ (a model of SiOCH), with 2.8 Si–CH₃ and 1.4 OH per nm²"], "method": "Plane-wave PAW DFT, on periodic slabs. Learned potentials quenched any glass and proposed the poses and paths, and r²SCAN+rVV10 refined the lowest, so it gives the structures, bond lengths and charges. The other functionals' energies are single points on those structures, with hybrids only where the slab has a gap. A lower pose or path may exist, and only a few sorts of first reaction were searched. On a layer those were up to three sorts at what is left of the surface, and one attack on the inhibitor.", "known_errors": "Such calculations failed our test of whether they predict a measured selectivity. A kinetic rule, which we fixed beforehand, turned their energies into a call of growth on one surface, on the other, or with no selectivity. It was right for 22 of 50 published cases (44%), where always saying “no selectivity” is right for 25. Of the 25 selective cases it got 6 and had 3 backwards, and it called 9 of the other 25 selective. Where all the functionals agreed it was right for 19 of 38. On 24 further cases it got 11, as does that same guess. This tests the slabs, the energies and that rule together, and says nothing of any one energy's accuracy. The simpler comparisons of rates that are given here weren't tested themselves, and neither they nor the methods' agreement should be read as a forecast of whether or where a film grows. Each surface is one small, ideal patch, which is taken to stay as it is. A rate is that of the most reactive site that was found, however scarce, so a face with few such sites can seem as reactive as one with many. Steps, grain boundaries, dirt, later reactions, the precursor's decomposition in the gas and the growth of nuclei are left out, so a ratio of first steps' rates isn't a film's selectivity. This method's transition states missed our check against measurements: r²SCAN+rVV10 put 18 of 19, mostly of small molecules on silicon and metals, lower against the gas than experiments do, and was off by 0.38 eV on average (76% of their mean size, or 3.7 decades in a rate at 250 °C), and rev-vdW-DF2 by 0.30 eV (59%). A second check judged r²SCAN+rVV10's mean errors by pass marks that we fixed beforehand. Its measurements are mostly of small molecules, and its desorptions mostly of weakly bound ones, near 200 K. The 55 free-energy barriers to desorption from metals were 22% off, mostly too high, which passes, but is no better than guessing one value for all (rev-vdW-DF2 was 30% off, mostly too low, and misses). Without Au and Ag r²SCAN+rVV10's error is 32%, which would miss. The 31 on bare oxides and graphite were 18% off, which passes (rev-vdW-DF2 was 29% off, and misses). The 20 prefactors of desorption were 1.5 decades off, mostly too high, which only just passes, but is no better than guessing one value for all. The 16 free-energy barriers to a first reaction on metals were 26% off, mostly too low, which misses (rev-vdW-DF2 was 26% off, mostly too low, and misses). The 14 free-energy barriers to a layer's decomposition on metals were 51% off, mostly too high, which misses, and is no better than guessing one value for all (rev-vdW-DF2 was 50% off, and misses). The worst was four times too high, in a perfect layer that left its fragments no free site, and 3 more layers gave no value. The 10 chances that a precursor reacts at a collision were 4.2 decades off, too high in 8, which misses, and is no better than guessing one value for all (rev-vdW-DF2 was 4.0 decades off, too high in 8, and misses). About half of those references are our estimates from the dose that saturates a face, whereas the calculation is for its best site. The 12 chances that H₂ or CH₄ reacts at a collision with a metal were 1.6 decades off, too high in 12, which passes (rev-vdW-DF2 was 1.0 decades off, too high in 10, and passes). The 43 full layers' densities were 27% off, which misses. On metals the outcome was right for 42 of 43 molecules that react on heating, and 18 of 27 that leave whole, which misses. Another 5 of its slowest cases hadn't ended. No rate was checked for a precursor of Mo, Ru or Hf, on a native oxide, or for any precursor on a layer. The SiOCH slab may not be in its lowest form. ", "definitions": "Energies are electronic ones, in eV, with no zero-point term. A binding energy, a top and a reaction energy count from the surface and the molecule apart, and are negative where they lie lower. A reaction's top is its highest saddle, or what stands in for one, and its products may lie higher still. Its barrier is that top above the whole molecule's bound state, as it's given. No barrier was searched between that state and the gas or a path's start, so the desorption barrier is taken as the binding's size. A reaction's values are those of the site where its path was followed, and its product may lie lower at another. A table of the fastest reaction's rates takes each method's own fastest at each temperature. But on a layer each reaction's way in from the gas was followed too, and gives the top where it's the harder step. A layer's loss counts from the intact layer, with any co-reactant apart. It's that of one of the better-held molecules, so a weaker one may go sooner, and the last ones later. A method that has no value for it is given r²SCAN+rVV10's in the fates. Those and the uptakes are a freshly dosed layer's, before any co-reactant. A star marks what is bound to the surface, and ·H a molecule or ligand that has taken up a hydrogen.", "rates": {"about": "Rates are by transition-state theory, from each named method's energies on r²SCAN+rVV10's structures, with a value for each temperature. The spread is the range of the methods' logarithms. rev-vdW-DF2 and optB88-vdW are close kin, so their agreement shows little. Gases are ideal, with their translation, rigid rotation, symmetry number and spin. Calculated vibrations are r²SCAN+rVV10's harmonic ones, of the whole molecule and of the surface's light atoms that it engages. A small imaginary one counts as real, and any under 50 cm⁻¹ is raised to that. Estimated vibrations come from a rule of ours, which turns a gas's rigid motions into soft vibrations and is fitted to calculated ones, so their prefactors are only typical ones. On 919 calculated states, most of them outside that fit, it misses the free energy's thermal part by 12% on average (about 13-fold in a rate at 280 °C), and by far more with bulky ligands, so it's shifted to match a like calculated state where there is one. For a bulky precursor that is bonded or reacting on an insulator's layer, that shift instead comes from fits of ours to how tightly its structure is held, made on about 4,000 calculated states. With each face left out in turn, they miss those states' thermal part by 5% on average (about threefold in a rate at 250 °C). They're less sure in the most crowded states, and at a top that is no saddle. On a conductor's layer the same fits are used, and are less sure, since they were made on insulators. They're corrected there by half of their mean miss on the clean face, for that precursor or else for others. Every site is taken to cover 0.2 nm², to match the calculated one, to ignore its neighbours and to trap each molecule that strikes it while it's empty. Desorption follows from that by detailed balance. “At once” marks a constant over kT/h, about 10¹³ s⁻¹, where this theory fails and no spread is given. A reaction's rate is how fast an unreacted site is converted for good, if that were its only reaction. A product can fall back until its by-product leaves, or until a further step uses it up, which is assumed to take a second. Only the time that a site spends unreacted is counted, so a rate can exceed that step's. A layer's group that leaves as a molecule counts as lost only once it's in the gas. An H atom that splits off an arriving molecule on a metal is assumed not to return. The rate includes the wait for a molecule, so it can't exceed the collisions, and methods that all reach that limit may still differ on the barrier. Tunnelling, other conformers and a weakly bound molecule's free gliding are left out, so the spread isn't the whole error. These are single steps on an ideal face, and not rates of growth.", "celsius": [150, 250, 350], "pressures_Pa": {"precursor": 10, "inhibitor": 100, "co-reactant": 100}}, "surfaces": {"Ru(0001)": {"is": "bare Ru(0001)", "work_function_eV": {"r²SCAN+rVV10": 5.15}}, "SiOCH": {"is": "methylated amorphous SiO₂ (a model of SiOCH), with 2.8 Si–CH₃ and 1.4 OH per nm²", "note": "This is one patch of 1.5 nm² of one glass, whose sites differ from each other and from other patches'. It has strained small rings, and hollows about 5 Å deep. Its methyls are all on top, where a real low-k film also has them inside, and often pores.", "slab's_band_edges_from_the_vacuum_eV": {"r²SCAN+rVV10": {"highest_filled": -7.73, "lowest_empty": -1.43}, "HSE06-D3(BJ)": {"highest_filled": -8.57, "lowest_empty": -1.24}}}}, "precursor_on_the_clean_surfaces": {"Ru(0001)": {"cell": "1.01 nm², 64 atoms before the gas, 3×3 k-points and 540 eV", "whole_molecule": {"held_by": "9 bonds between its C and the face's Ru, 3 bonds between its O and the face's Ru and 3 bonds between its Ru and the face's Ru", "shortest_distances_Å": {"its C to the face's Ru": 2.13, "its O to the face's Ru": 2.13, "its Ru to the face's Ru": 2.76}, "its_most_stretched_bond": "C–O, by 9%", "bader_charge_of_the_bound_molecule_e": -1.49, "binding_energy_eV": {"r²SCAN+rVV10": -4.23, "rev-vdW-DF2": -3.58, "optB88-vdW": -3.28, "spread": "0.95 eV (22%)"}, "vibrations": "calculated", "desorption": {"log10_prefactor_per_second_at_250_C": 20.9, "log10_rate_constant_per_second": {"r²SCAN+rVV10": [-29.4, -19.8, -13.3], "rev-vdW-DF2": [-21.7, -13.5, -8.0], "optB88-vdW": [-18.2, -10.7, -5.6], "spread": [11.2, 9.1, 7.7]}}}, "fastest_reaction_by_r²SCAN+rVV10_at_250_C": {"equation": "Ru(chd)(CO)₃ → Ru(chd)(CO)₂* + CO*", "doubts": ["Some of these results are doubtful; see the notes after them."], "sort": "scission of its Ru–CO bond", "lengths_at_its_top_Å": {"Ru–C, parting": 2.95}, "bader_charge_of_the_gas's_atoms_at_its_end_e": -1.12, "barrier_eV": {"r²SCAN+rVV10": 0.16, "rev-vdW-DF2": 0.14, "optB88-vdW": 0.06, "spread": "0.10 eV (62%)"}, "reaction_energy_eV": {"r²SCAN+rVV10": -4.79, "rev-vdW-DF2": -4.15, "optB88-vdW": -3.99, "spread": "0.80 eV (17%)"}, "vibrations": "calculated", "log10_prefactor_per_second_at_250_C": 13.0, "notes_on_the_results": {"doubts": ["Its reaction energy is that of a lower form of the product, to which no way was calculated."]}}, "log10_rate_of_the_fastest_reaction_per_site_per_second": {"r²SCAN+rVV10": [4.2, 4.1, 4.1], "rev-vdW-DF2": [4.2, 4.1, 4.1], "optB88-vdW": [4.2, 4.2, 4.1], "spread": [0.0, 0.1, 0.0]}, "other_reactions": [{"equation": "Ru(chd)(CO)₃ → C₉H₇O₃Ru* + H*, by C–H scission", "doubts": ["Some of these results are doubtful; see the notes after them."], "r²SCAN+rVV10": {"reaction_energy_eV": -3.67}, "notes_on_the_results": {"doubts": ["Another proposed path, which might be lower, came to nothing in DFT."]}}]}, "SiOCH": {"cell": "1.45 nm², 109 atoms before the gas, 1×1 k-points and 540 eV", "whole_molecule": {"held_by": "1 hydrogen bond between its O and the face's H", "shortest_distances_Å": {"its O to the face's H": 2.04}, "bader_charge_of_the_bound_molecule_e": 0.01, "binding_energy_eV": {"r²SCAN+rVV10": -0.68, "rev-vdW-DF2": -0.6, "optB88-vdW": -0.85, "HSE06-D3(BJ)": -0.74, "ωB97M-V": -0.7, "spread": "0.25 eV (37%)"}, "vibrations": "calculated", "desorption": {"log10_prefactor_per_second_at_250_C": 18.3, "log10_rate_constant_per_second": {"r²SCAN+rVV10": [11.5, 12.8, "at once"], "rev-vdW-DF2": [12.5, "at once", "at once"], "optB88-vdW": [9.5, 11.2], "HSE06-D3(BJ)": [10.8, 12.2, "at once"], "ωB97M-V": [11.3, 12.7, "at once"]}}}, "fastest_reaction_by_r²SCAN+rVV10_at_250_C": {"equation": "Ru(chd)(CO)₃ → Ru(chd)(CO)₂* + CO", "sort": "loss of its CO to the gas", "lengths_at_its_top_Å": {"Ru–C, parting": 2.53, "Ru–O, forming": 2.67}, "barrier_eV": {"r²SCAN+rVV10": 1.61, "rev-vdW-DF2": 1.54, "optB88-vdW": 1.51, "HSE06-D3(BJ)": 1.67, "ωB97M-V": 1.59, "spread": "0.16 eV (10%)"}, "reaction_energy_with_the_by_product_in_the_gas_eV": {"r²SCAN+rVV10": 1.0, "rev-vdW-DF2": 1.07, "optB88-vdW": 0.81, "HSE06-D3(BJ)": 0.91, "ωB97M-V": 0.68, "spread": "0.39 eV (39%)"}, "desorption_barrier_of_the_by_product_eV": {"r²SCAN+rVV10": 0.33, "rev-vdW-DF2": 0.33, "optB88-vdW": 0.4, "HSE06-D3(BJ)": 0.37, "ωB97M-V": 0.32, "spread": "0.08 eV (24%)"}, "vibrations": "calculated and estimated", "log10_prefactor_per_second_at_250_C": 12.9}, "log10_rate_of_the_fastest_reaction_per_site_per_second": {"r²SCAN+rVV10": [-11.4, -10.9, -9.4], "rev-vdW-DF2": [-13.4, -11.2, -9.6], "optB88-vdW": [-9.1, -8.5, -7.3], "HSE06-D3(BJ)": [-10.9, -9.4], "ωB97M-V": [-11.3, -10.6, -9.1]}, "other_reactions": [{"equation": "O–H* + Ru(chd)(CO)₃ → O–Ru(CO)₃(chd·H)*", "r²SCAN+rVV10": {"reaction_energy_eV": -0.48}, "notes_on_the_results": {"doubts": ["At 250 °C its product mostly falls back."]}}]}}, "inhibitor_on_the_clean_surfaces": {"Ru(0001)": {"cell": "1.01 nm², 64 atoms before the gas, 3×3 k-points and 540 eV", "whole_molecule": {"held_by": "1 bond between its O and the face's Ru", "shortest_distances_Å": {"its O to the face's Ru": 2.15}, "its_most_stretched_bond": "O–H, by 4%", "bader_charge_of_the_bound_molecule_e": -0.04, "binding_energy_eV": {"r²SCAN+rVV10": -1.11, "rev-vdW-DF2": -0.92, "optB88-vdW": -0.95, "spread": "0.19 eV (17%)"}, "vibrations": "calculated", "desorption": {"log10_prefactor_per_second_at_250_C": 16.7, "log10_rate_constant_per_second": {"r²SCAN+rVV10": [4.2, 6.6, 8.2], "rev-vdW-DF2": [6.4, 8.4, 9.7], "optB88-vdW": [6.1, 8.1, 9.5], "spread": [2.2, 1.8, 1.5]}}}, "fastest_reaction_by_r²SCAN+rVV10_at_250_C": {"equation": "AcOH → OAc* + H*, by O–H scission", "doubts": ["Some of these results are doubtful; see the notes after them."], "sort": "scission of its O–H bond", "lengths_at_its_top_Å": {"O–H, parting": 1.25}, "bader_charge_of_the_gas's_atoms_at_its_end_e": -0.89, "barrier_eV": {"r²SCAN+rVV10": 0.39, "rev-vdW-DF2": 0.41, "optB88-vdW": 0.44, "spread": "0.05 eV (13%)"}, "vibrations": "calculated and estimated", "log10_prefactor_per_second_at_250_C": 12.8, "notes_on_the_results": {"doubts": ["Its reaction energy is that of a lower form of the product, to which no way was calculated."]}}, "log10_rate_of_the_fastest_reaction_per_site_per_second": {"r²SCAN+rVV10": [5.5, 5.5, 5.4], "rev-vdW-DF2": [5.5, 5.5, 5.4], "optB88-vdW": [5.5, 5.5, 5.4], "spread": [0.0, 0.0, 0.0]}, "other_reactions": [{"equation": "AcOH → C₂H₃O₂* + H*, by C–H scission", "doubts": ["Some of these results are doubtful; see the notes after them."], "notes_on_the_results": {"doubts": ["Its reaction energy is that of a lower form of the product, to which no way was calculated."]}}]}, "SiOCH": {"cell": "1.45 nm², 109 atoms before the gas, 1×1 k-points and 540 eV", "doubts": ["Some of these results are doubtful; see the notes after them."], "whole_molecule": {"held_by": "1 hydrogen bond between its O and the face's H and 1 hydrogen bond between its H and the face's O", "shortest_distances_Å": {"its O to the face's H": 1.76, "its H to the face's O": 1.98}, "bader_charge_of_the_bound_molecule_e": 0.01, "binding_energy_eV": {"r²SCAN+rVV10": -0.85, "rev-vdW-DF2": -0.79, "optB88-vdW": -0.95, "HSE06-D3(BJ)": -0.86, "ωB97M-V": -0.85, "spread": "0.16 eV (19%)"}, "vibrations": "calculated", "desorption": {"log10_prefactor_per_second_at_250_C": 17.1, "log10_rate_constant_per_second": {"r²SCAN+rVV10": [8.2, 9.9, 11.1], "rev-vdW-DF2": [8.9, 10.5, 11.5], "optB88-vdW": [7.0, 8.9], "HSE06-D3(BJ)": [8.1, 9.9, 11.0], "ωB97M-V": [8.2, 9.9, 11.1]}}}, "fastest_reaction_by_r²SCAN+rVV10_at_250_C": {"equation": "OH* + AcOH → OAc* + H₂O", "sort": "condensation of its O–H with the face's O–H group", "lengths_at_its_top_Å": {"O–H, parting": 1.18, "Si–O, parting": 1.8, "H–O, forming": 1.21, "Si–O, forming": 1.83}, "barrier_eV": {"r²SCAN+rVV10": 0.83, "rev-vdW-DF2": 0.84, "optB88-vdW": 0.92, "HSE06-D3(BJ)": 0.91, "ωB97M-V": 0.94, "spread": "0.11 eV (13%)"}, "reaction_energy_with_the_by_product_in_the_gas_eV": {"r²SCAN+rVV10": 0.08, "rev-vdW-DF2": 0.09, "optB88-vdW": 0.02, "HSE06-D3(BJ)": 0.06, "ωB97M-V": 0.04, "spread": "0.07 eV"}, "desorption_barrier_of_the_by_product_eV": {"r²SCAN+rVV10": 0.4, "rev-vdW-DF2": 0.36, "optB88-vdW": 0.4, "HSE06-D3(BJ)": 0.39, "ωB97M-V": 0.37, "spread": "0.04 eV (10%)"}, "vibrations": "calculated", "log10_prefactor_per_second_at_250_C": 11.6}, "log10_rate_of_the_fastest_reaction_per_site_per_second": {"r²SCAN+rVV10": [0.1, 0.1, 0.0], "rev-vdW-DF2": [-0.7, -0.6, -0.5], "optB88-vdW": [0.3, 0.2, 0.2], "HSE06-D3(BJ)": [-0.7, -0.6, -0.5], "ωB97M-V": [-1.2, -1.0, -0.9], "spread": [1.5, 1.2, 1.1]}, "other_reactions": [{"equation": "AcOH → OAc* + H*, by O–H scission, opening one of the face's Si–O bonds", "notes_on_the_results": {"doubts": ["At 250 °C its product mostly falls back."]}}], "notes_on_the_results": {"doubts": ["The search for poses also met a reacted state (AcOH → C₂H₄O₂(CH₃)*, with what it took from the face in brackets) at about -1.0 eV in r²SCAN+rVV10, below the bound molecule and every product on the surface that is given. No path to it is given, so the molecule may be held more firmly than these values and rates suggest."]}}}, "inhibitor_layers": {"Ru(0001)": {"form": "a layer of C₂H₃O₂ from AcOH, held by O–Ru bonds (AcOH → C₂H₃O₂* + ½ H₂)", "molecules_in_the_cell": 12, "molecules_per_nm2": 7.6, "height_Å": 4.6, "bonds_to_the_face": {"O–Ru": {"for_each_molecule": 2.0, "mean_Å": 2.08}}, "share_of_the_face_hidden_from_above": 0.99, "widest_opening_from_above_Å": 0.4, "widest_opening_with_one_missing_Å": 2.1, "energy_of_adding_the_first_eV": {"r²SCAN+rVV10": -1.55, "rev-vdW-DF2": -1.35, "optB88-vdW": -1.44, "spread": "0.20 eV (13%)"}, "loss_by_heat": {"equation": "C₂H₃O₂* → C₂H₃O* + O*", "doubts": ["An acid's layer on a metal may also decompose by C–H scission, which wasn't searched, and so may go far sooner than this.", "Some of these results are doubtful; see the notes after them."], "top_eV": {"r²SCAN+rVV10": 2.78, "rev-vdW-DF2": 2.71, "optB88-vdW": 2.79, "spread": "0.08 eV (3%)"}, "reaction_energy_eV": {"r²SCAN+rVV10": 2.07, "rev-vdW-DF2": 2.01, "optB88-vdW": 2.04, "spread": "0.06 eV (3%)"}, "vibrations": "calculated and estimated", "log10_rate_of_crossing_its_top_per_molecule_per_second": {"r²SCAN+rVV10": [-19.1, -12.9, -8.7], "rev-vdW-DF2": [-18.3, -8.2], "optB88-vdW": [-19.3, -13.0]}, "notes_on_the_results": {"doubts": ["By r²SCAN+rVV10 at 250 °C its product mostly falls back, so its rate of crossing is an upper limit on its decomposing by this path.", "In C₂H₃O₂* → C₂H₃O* + O* nothing was followed to the gas. Its products lie where the path ended, which may be far above their lowest places. So the molecule may decompose nearly as fast as it crosses that top."]}}, "loss_by_H₂": {"equation": "C₂H₃O₂* + H₂ → AcOH + H*", "doubts": ["Some of these results are doubtful; see the notes after them."], "reaction_energy_with_the_by_product_in_the_gas_eV": {"r²SCAN+rVV10": 1.78, "rev-vdW-DF2": 1.55, "optB88-vdW": 1.76, "spread": "0.23 eV (13%)"}, "vibrations": "calculated", "notes_on_the_results": {"doubts": ["This is of H₂'s binding. The face has rearranged under the bound molecule, in that 1 of its Ru–O bonds parted. The binding includes that, and no barrier to it was searched for."]}}}, "SiOCH": {"form": "a layer of C₂H₃O₂ from AcOH, held by O–Si bonds, in place of some of the face's OH (AcOH + OH* → C₂H₃O₂* + H₂O)", "doubts": ["Some of these results are doubtful; see the notes after them."], "molecules_in_the_cell": 1, "molecules_per_nm2": 0.7, "height_Å": 2.2, "bonds_to_the_face": {"O–Si": {"for_each_molecule": 1.0, "mean_Å": 1.66}}, "share_of_the_face_hidden_from_above": 0.12, "widest_opening_from_above_Å": 12.2, "face's_protons_left_in_the_cell": {"O–H": 1}, "energy_of_adding_the_first_eV": {"r²SCAN+rVV10": 0.01, "rev-vdW-DF2": 0.06, "optB88-vdW": -0.03, "HSE06-D3(BJ)": 0.01, "ωB97M-V": -0.04, "spread": "0.10 eV"}, "loss_by_H₂": {"equation": "C₂H₃O₂* + H₂ → AcOH + H*", "reaction_energy_with_the_by_product_in_the_gas_eV": {"r²SCAN+rVV10": 1.08, "rev-vdW-DF2": 0.92, "optB88-vdW": 1.07, "HSE06-D3(BJ)": 0.93, "ωB97M-V": 1.06, "spread": "0.16 eV (15%)"}, "vibrations": "calculated"}, "notes_on_the_results": {"doubts": ["The layer that we call full hides 12% of the face, not counting the face's own groups, and has an opening 12.2 Å wide. Molecules in another form might fill that."]}}}, "precursor_on_a_full_layer": {"Ru(0001)": {"cell": "1.57 nm², with 184 atoms in the slab and its layer, 2×2 k-points and a cutoff of 540 eV", "whole_molecule": {"held_by": "no bond or hydrogen bond, going by distances", "shortest_distances_Å": {"its H to an inhibitor's H": 2.27}, "height_of_its_Ru_above_the_undisturbed_layer's_highest_heavy_atom_Å": 4.3, "bader_charge_of_the_bound_molecule_e": -0.01, "binding_energy_eV": {"r²SCAN+rVV10": -0.46, "rev-vdW-DF2": -0.39, "optB88-vdW": -0.59, "spread": "0.20 eV (43%)"}, "vibrations": "estimated", "desorption": {"log10_rate_constant_per_second": {"r²SCAN+rVV10": ["at once", "at once", "at once"], "rev-vdW-DF2": ["at once", "at once", "at once"], "optB88-vdW": ["at once", "at once"]}}}, "fastest_reaction_by_r²SCAN+rVV10_at_250_C": {"equation": "[C₂H₃O₂]* + Ru(chd)(CO)₃ → [C₂H₃O₂]Ru(chd)(CO)₂* + CO, where the inhibitor's group is in square brackets", "doubts": ["Some of these results are doubtful; see the notes after them."], "sort": "an attack at a lone pair of the inhibitor's O", "lengths_at_its_top_Å": {"Ru–C, parting": 2.82, "Ru–O, forming": 2.82}, "barrier_eV": {"rev-vdW-DF2": 2.36, "optB88-vdW": 2.29}, "reaction_energy_with_the_by_product_in_the_gas_eV": {"r²SCAN+rVV10": 1.47, "rev-vdW-DF2": 1.54, "optB88-vdW": 1.31, "spread": "0.23 eV (16%)"}, "desorption_barrier_of_the_by_product_eV": {"r²SCAN+rVV10": 0.15, "rev-vdW-DF2": 0.13, "optB88-vdW": 0.19, "spread": "0.06 eV (40%)"}, "vibrations": "estimated", "log10_prefactor_per_second_at_250_C": 12.4, "notes_on_the_results": {"doubts": ["Its saddle wasn't followed down to the reactants and the products."]}}, "log10_rate_of_the_fastest_reaction_per_site_per_second": {"rev-vdW-DF2": [-25.4, -20.9, -17.8], "optB88-vdW": [-22.2, -18.3, -15.6]}}, "SiOCH": {"cell": "1.45 nm², with 114 atoms in the slab and its layer, 1×1 k-points and a cutoff of 540 eV", "whole_molecule": {"held_by": "no bond or hydrogen bond, going by distances", "shortest_distances_Å": {"its H to the face's Si": 2.84}, "height_of_its_Ru_above_the_undisturbed_layer's_highest_heavy_atom_Å": 0.7, "bader_charge_of_the_bound_molecule_e": 0.0, "binding_energy_eV": {"r²SCAN+rVV10": -0.59, "rev-vdW-DF2": -0.5, "optB88-vdW": -0.77, "HSE06-D3(BJ)": -0.66, "ωB97M-V": -0.63, "spread": "0.27 eV (46%)"}, "vibrations": "estimated", "desorption": {"log10_rate_constant_per_second": {"r²SCAN+rVV10": [12.4, "at once", "at once"], "rev-vdW-DF2": ["at once", "at once", "at once"], "optB88-vdW": [11.7, 12.7], "HSE06-D3(BJ)": [11.5, 12.8, "at once"], "ωB97M-V": [11.9, "at once", "at once"]}}}, "fastest_reaction_by_r²SCAN+rVV10_at_250_C": {"equation": "Ru(chd)(CO)₃ → Ru(chd)(CO)₂* + CO", "doubts": ["Some of these results are doubtful; see the notes after them."], "sort": "loss of its CO to the gas", "lengths_at_its_top_Å": {"Ru–C, parting": 2.73, "Ru–O, forming": 2.71}, "barrier_eV": {"r²SCAN+rVV10": 1.53, "rev-vdW-DF2": 1.52, "optB88-vdW": 1.46, "HSE06-D3(BJ)": 1.59, "ωB97M-V": 1.39, "spread": "0.20 eV (13%)"}, "reaction_energy_with_the_by_product_in_the_gas_eV": {"r²SCAN+rVV10": 0.97, "rev-vdW-DF2": 1.04, "optB88-vdW": 0.76, "HSE06-D3(BJ)": 0.88, "ωB97M-V": 0.62, "spread": "0.42 eV (43%)"}, "desorption_barrier_of_the_by_product_eV": {"r²SCAN+rVV10": 0.23, "rev-vdW-DF2": 0.21, "optB88-vdW": 0.32, "HSE06-D3(BJ)": 0.26, "ωB97M-V": 0.24, "spread": "0.11 eV (48%)"}, "vibrations": "calculated and estimated", "log10_prefactor_per_second_at_250_C": 13.7, "notes_on_the_results": {"doubts": ["Its saddle wasn't followed down to the reactants and the products."]}}, "log10_rate_of_the_fastest_reaction_per_site_per_second": {"r²SCAN+rVV10": [-12.5, -8.6], "rev-vdW-DF2": [-13.4, -10.9, -9.2], "optB88-vdW": [-9.4, -7.7, -6.5], "HSE06-D3(BJ)": [-10.1, -8.5], "ωB97M-V": [-8.4, -7.1]}, "other_reactions": [{"equation": "O–H* + Ru(chd)(CO)₃ → O–Ru(CO)₃(chd·H)*", "doubts": ["Its way in between the inhibitors wasn't followed all the way from the gas, and may have a higher point.", "Some of these results are doubtful; see the notes after them."], "notes_on_the_results": {"doubts": ["At 250 °C its product mostly falls back.", "Its saddle wasn't followed down to the reactants and the products."]}}, {"equation": "[C₂H₃O₂]* + Ru(chd)(CO)₃ → [C₂H₃O₂]Ru(chd)(CO)₂* + CO, where the inhibitor's group is in square brackets", "doubts": ["Some of these results are doubtful; see the notes after them."], "r²SCAN+rVV10": {"reaction_energy_with_the_by_product_in_the_gas_eV": 1.19}, "notes_on_the_results": {"doubts": ["Its saddle wasn't followed down to the reactants and the products."]}}]}}, "precursor_on_a_layer_with_one_molecule_missing": {"Ru(0001)": {"cell": "1.57 nm², with 177 atoms in the slab and its layer, 2×2 k-points and a cutoff of 540 eV", "whole_molecule": {"held_by": "no bond or hydrogen bond, going by distances", "shortest_distances_Å": {"its C to an inhibitor's H": 2.52}, "height_of_its_Ru_above_the_undisturbed_layer's_highest_heavy_atom_Å": 2.6, "bader_charge_of_the_bound_molecule_e": -0.01, "binding_energy_eV": {"r²SCAN+rVV10": -0.52, "rev-vdW-DF2": -0.36, "optB88-vdW": -0.63, "spread": "0.27 eV (52%)"}, "vibrations": "estimated", "desorption": {"log10_rate_constant_per_second": {"r²SCAN+rVV10": ["at once", "at once", "at once"], "rev-vdW-DF2": ["at once", "at once", "at once"], "optB88-vdW": [11.9, "at once", "at once"]}}}, "fastest_reaction_by_r²SCAN+rVV10_at_250_C": {"equation": "Ru(chd)(CO)₃ → C₉H₇O₃Ru* + H*, by C–H scission", "doubts": ["Some of these results are doubtful; see the notes after them."], "sort": "scission of one of its C–H bonds", "lengths_at_its_top_Å": {"C–H, parting": 1.91}, "barrier_eV": {"r²SCAN+rVV10": 1.81, "rev-vdW-DF2": 1.89, "optB88-vdW": 1.88, "spread": "0.08 eV (4%)"}, "reaction_energy_eV": {"r²SCAN+rVV10": 0.4, "rev-vdW-DF2": 0.52, "optB88-vdW": 0.36, "spread": "0.16 eV (40%)"}, "vibrations": "estimated", "log10_prefactor_per_second_at_250_C": 12.1, "notes_on_the_results": {"doubts": ["By r²SCAN+rVV10 at 250 °C its H could return within a second, so its rate holds only if that H is carried off.", "Its product has a RuC₉H₇O₃ with no bond to the face or the layer. Whether that would stay wasn't calculated."]}}, "log10_rate_of_the_fastest_reaction_per_site_per_second": {"r²SCAN+rVV10": [-16.2, -13.5, -11.7], "rev-vdW-DF2": [-19.1, -15.9, -13.6], "optB88-vdW": [-15.9, -13.3, -11.4], "spread": [3.2, 2.6, 2.2]}}, "SiOCH": "The cell holds one molecule, so this is the clean surface."}, "comparison": {"about": "These are calculated steps on ideal slabs, and no forecast of whether or where a film grows, even where the methods agree. A rule that we built on such steps called 22 of 50 published cases of selective deposition rightly (44%), where always saying “no selectivity” gets 25. What follows comes from the same states as the rates above. The precursor's uptake is how often an empty site gains it for at least a second. Where the bound molecule stays that long, every collision is assumed to count, less any that a calculated saddle before that state turns back. Otherwise it's the collisions times the chance of its likeliest reaction that leaves its central atom there. It has a range where a product can fall back or carry that atom off, or where the whole molecule, if it ignored its neighbours, would fill most sites but leaves within a second, as the further step that uses that state up takes a second or no time. Where r²SCAN+rVV10 has a by-product leave within that second, its calculated exit is the further step, and gives no range. By our own criterion the inhibitor stays where a lone molecule takes the layer's form within 100 s at 100 Pa, and then can't return to the gas within a second. A form that loses an H to a metal, or an acidic one to a bare metallic nitride's N or a metal's adsorbed O (whose hop to the metal is assumed), stays instead unless it's over 0.2 eV uphill in free energy, with that H adsorbed or gone as H₂ at 0.1 Pa, and always where we lack the H's energy. The layer is then taken to be complete, unless heat removes one of its molecules, or takes one over the top of a scission on a metal (other than a β hydrogen's), within a second, which may only thin it, and the precursor then has no rate. Nor has it where a form that wouldn't last crosses such a top, or loses one of two fragments other than H, sooner than it returns to the gas. Otherwise, where no form stays the surface is taken to be clean, though a few molecules may still break there, and where only another form does, whose layer wasn't calculated, the precursor has no rate. A layer is full by our own cut-off on what a further molecule gains, and a missing molecule's site is as it was before the inhibitor came. Further bonds, cross-links and reactions of a molecule's leftover ligands are left out, and only a few sorts of loss were searched. A form that has given off a by-product is assumed not to return, though on a hydroxylated oxide it might, by taking a neighbouring OH's proton.", "the_inhibitor's_fate": {"Ru(0001)": {"note": "These leave out a possible way of decomposing, which wasn't searched.", "r²SCAN+rVV10": ["stays", "stays", "stays"], "rev-vdW-DF2": ["stays", "stays", "stays"], "optB88-vdW": ["stays", "stays", "stays"]}, "SiOCH": {"note": "These leave out its decomposition, which has no calculated rate.", "r²SCAN+rVV10": ["stays", "stays", "stays"], "rev-vdW-DF2": ["stays", "stays", "stays"], "optB88-vdW": ["stays", "stays", "stays"], "HSE06-D3(BJ)": ["stays", "stays", "stays"], "ωB97M-V": ["stays", "stays", "stays"]}}, "log10_of_the_precursor's_uptake_on_Ru(0001)_over_that_on_SiOCH": {"without the inhibitor": {"r²SCAN+rVV10": ["14.6 to 15.6", "13.1 to 15.1", "12.0 to 13.5"], "rev-vdW-DF2": ["15.1 to 17.6", "13.5 to 15.3", "12.4 to 13.7"], "optB88-vdW": ["11.7 to 13.3", "10.7 to 12.6", "10.0 to 11.4"], "spread": [4.3, 2.8, 2.4]}}, "at_250_C": {"the inhibitor": "By r²SCAN+rVV10, on Ru(0001) the inhibitor stays, and on SiOCH it stays. On Ru(0001) the layer may decompose far sooner than calculated, by a scission that wasn't searched. On SiOCH the layer that we call full hides only 12% of the face, not counting any groups of the face's own. On SiOCH no rate is given for the layer's loss by heat. The film's own surface is like Ru(0001), so in this model further doses of the inhibitor would fare on the film as they do there.", "without the inhibitor": "By r²SCAN+rVV10, on Ru(0001) the precursor binds by 4.2 eV and stays, and is assumed to be taken up at every collision, which is an upper limit, as any barrier on its way in is left out. On SiOCH the precursor is taken up by reacting (Ru(chd)(CO)₃ → Ru(chd)(CO)₂* + CO), at under 10^-10 s⁻¹, or at about 10^-9 s⁻¹ if the product of another path (O–H* + Ru(chd)(CO)₃ → O–Ru(CO)₃(chd·H)*), which can fall back, is used up at once. Its calculated uptake is at least tenfold faster on Ru(0001) by all 3 methods."}}}